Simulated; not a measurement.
{"formula": "Cs5Cu3I2Cl6", "space_group": "Cmcm", "property": "effective masses", "method": {"name": "r²SCAN+rVV10 without spin–orbit coupling or phonons, as the bare bands' conductivity masses, averaged over each edge's carriers at 300 K", "program": "The DFT code and BoltzTraP2 26.3.1", "known_error": "We have no test on bands as narrow as its holes', whose masses depend strongly on the functional, and whose real carriers often hop as small polarons, while in our tests the electrons' masses of 12 semiconductors were 8% off HSE06's."}, "notes": ["A carrier's mass is the harmonic mean over directions.", "The distance to the next band is the least at one k-point, among the states within 0.1 eV of the edge.", "Spin–orbit coupling on its heavy atoms can change the masses markedly.", "Values are capped at 50 mₑ. A heavier mass is only rough, and the interpolation's noise can make it far too light.", "The remaining notes are on the crystal's structure and ground state.", "r²SCAN+rVV10 puts Cu's and Ag's filled d levels too high, so such a compound's gap is typically 1 to 2 eV too narrow, and can close."], "values": {"electron_mass_mₑ": 0.41, "electron_masses_by_direction_mₑ": {"along c": 0.34, "along b": 0.46, "along a": 0.46}, "electron_density_of_states_mass_mₑ": 0.41, "effective_density_of_conduction_states_at_300_K_per_cm3": 6.5e+18, "conduction_bottom_at": "Γ", "distance_to_the_next_conduction_band_eV": 0.91, "hole_mass_mₑ": 6.6, "hole_masses_by_direction_mₑ": {"along c": 2.4, "along b": "over 50", "along a": "over 50"}, "hole_density_of_states_mass_mₑ": 6.4, "effective_density_of_valence_states_at_300_K_per_cm3": 4.1e+20, "valence_top_at": "Γ", "distance_to_the_next_valence_band_eV": 0.0}, "structure": {"cell": {"a": 16.651, "b": 9.073, "c": 13.749}, "sites": [["Cs", "4c", 0, 0.1883, 0.25], ["Cs", "8e", 0.3491, 0, 0], ["Cs", "8g", 0.2, 0.8475, 0.25], ["Cu", "4c", 0, 0.6438, 0.25], ["Cu", "8e", 0.1028, 0, 0], ["I", "8f", 0, 0.1834, 0.5913], ["Cl", "8g", 0.114, 0.5075, 0.25], ["Cl", "16h", 0.1742, 0.1475, 0.1013]], "relaxed_in": "r²SCAN+rVV10", "starting_structure": "a measured one from the Crystallography Open Database"}, "ground_state": {"method": "r²SCAN+rVV10", "program": "dft", "energy_above_hull_meV_per_atom": 0, "magnetic_order": "none"}, "notes_on_the_results": {"notes": ["Holes, whose edge lies at Γ: 2.37 mₑ along c, 53 along b and 92 along a, with a harmonic mean of 6.64. Their density-of-states mass, with all bands and valleys, is 6.40 mₑ. At the edge's own wavevector, the next band lies 0.12 eV lower. Among the states within 0.1 eV of the edge, that vertical distance falls to zero."]}, "run_times": {"this_property": ["r²SCAN+rVV10 single point with band energies, 5 runs (32 atoms, 16 k-points): from 16 s (bands at 18 k-points) to 2.0 min (bands at 320 k-points) on 16 vCPUs (AMD EPYC), summing to 5.7 min.", "BoltzTraP2, band interpolation and Boltzmann transport (32 atoms, 12 bands, 294 irreducible k-points): 7 s on 4 vCPUs (Intel Xeon).", "Together these used 92 vCPU-minutes."]}}